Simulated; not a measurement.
{"formula": "CsSbPo2", "space_group": "P2_1/c", "property": "point defect", "of": {"defect": "Cs vacancy"}, "method": {"name": "r²SCAN+rVV10 supercell at one k-point, searched from several starting structures in PBEsol, corrected for its size, and set against HSE06's band edges", "program": "VASP 6.6.1, with our DFT code for the band edges and the permittivity, and pydefect 0.10.1 for the correction", "known_error": "This sort of defect wasn't checked systematically, but donors' levels deeper than 0.1 eV were 0.4 eV from measured ones on average, and anion vacancies' 0.6 eV; formation energies were 0.5 eV off for Schottky and Frenkel pairs, nearly all in halides, and a like calculation of neutral oxygen vacancies was 0.8 eV off."}, "notes": ["Charges from +1 to −1 were calculated, in a supercell of 48 atoms whose images lie 11.1 Å apart. There, at one mean-value k-point, away from Γ, VASP relaxed seven defect structures with PBEsol, and then, with r²SCAN+rVV10, the best at each charge that the defect held. A relaxation stops, often at its first step in the second functional, once it is predicted to gain under 4 meV more in the first or 8 meV in the second, and that gain is counted. One that runs out of steps may have up to 50 meV left. The size correction (after Kumagai and Oba) uses a static permittivity of 10 to 34 by axis.", "Only the nearest neighbours are listed, so longer bonds may be left out.", "The remaining notes are on the crystal's structure and ground state.", "Rough estimates, from structures that learned potentials relaxed, put some other structures of this formula higher, and DFT didn't calculate them.", "Nearly all the compounds of Po from which the hull is built are copies of like elements' compounds, so a missing competing phase is likelier than usual.", "The ground state's band edges weren't searched for again with spin–orbit coupling, so its gap with that may be too wide. The ground state's two gaps alone don't show whether spin–orbit coupling has inverted the bands.", "Without spin–orbit coupling, the gap in r²SCAN+rVV10 of a compound of Pb, Bi or Po can be far wider than the real one, as it is in PbTe and Bi₂Te₃.", "With spin–orbit coupling a gap in r²SCAN+rVV10 is usually too narrow, unless the bands are inverted, so it needn't be nearer the real one than the gap without."], "caution": "Some of these results are doubtful; see the notes after them.", "values": {"host_band_gap_eV": 0.75, "stable_charges": [1, -1], "transition_levels": [{"charges": "+1/-1", "above_valence_band_eV": 0.37, "below_conduction_band_eV": 0.38}], "formation_energy_with_fermi_level_at_valence_band_top_eV": {"+1": 0.65, "-1": 1.39}, "formation_energy_with_fermi_level_in_mid_gap_eV": 1.02, "growth_for_these_energies": {"favours_the_defect": "most", "chemical_potentials_from_elements_at_0_K_eV": {"Cs": -1.96}, "in_equilibrium_with": ["the phases into which the crystal would decompose, in its place", "solid Cs₂Po₃ (structure by analogy)", "solid Cs₂Po₅ (structure by analogy)"]}}, "structure": {"cell": {"a": 7.769, "b": 11.117, "c": 8.245, "beta": 103.47}, "sites": [["Cs", "4e", 0.1905, 0.0479, 0.2784], ["Sb", "4e", 0.4099, 0.6716, 0.3715], ["Po", "4e", 0.1449, 0.7564, 0.5354], ["Po", "4e", 0.3229, 0.0782, 0.7883]], "relaxed_in": "r²SCAN+rVV10", "starting_structure": "a guess, made by putting other elements into another crystal's structure, with its cell estimated from like compounds, by learned potentials and a fit to DFT's volumes"}, "ground_state": {"method": "r²SCAN+rVV10", "program": "our DFT code", "energy_above_hull_meV_per_atom": 20, "magnetic_order": "none"}, "notes_on_the_results": {"notes": ["Aligned by the mean electrostatic potential, HSE06's valence-band top lies 0.17 eV below r²SCAN+rVV10's, and its conduction-band bottom 0.10 eV above r²SCAN+rVV10's, whose gap is 0.48 eV with the supercell's settings. These values leave out spin–orbit coupling, which narrows the ground state's gap by 0.19 eV. Unless it is said below, a deep level stays put while those edges move, so its depth changes by that edge's shift.", "The level (+1/−1) takes more than one electron at once (negative U), and there the charge 0 lies 0.35 eV higher by a hydrogen-like estimate.", "At a charge of −1, its 2 nearest Sb (at first 3.85 to 4.51 Å away) move by up to 0.2 Å inwards, and its 9 nearest Po (at first 3.91 to 4.41 Å away) move by up to 0.2 Å outwards and 0.4 Å inwards. At a charge of +1, one Po atom nearby moves 1.7 Å towards the site, and then has 1 Sb at 2.94 Å and 1 Po at 2.97 Å.", "These energies put the crystal 20 meV per atom above its competing phases of other formulas, which is within the functional's error, so it is taken as level with them, which narrows the chemical potentials' range or fixes them.", "At a charge of +1 at least one starting structure didn't settle, or rearranged the whole cell, and is left out."]}, "run_times": {"this_property": ["Our DFT code, r²SCAN single point (16 atoms, 12 k-points): 47 s on 4 vCPUs (Intel Xeon).", "Our DFT code, r²SCAN single point (16 atoms, 60 k-points): 35 s on 16 vCPUs (Intel Xeon).", "Our DFT code, r²SCAN single point with band energies, 3 runs (16 atoms, 45 k-points): from 19 s (bands at 4 k-points) to 62 s (bands at 100 k-points) on 16 vCPUs (Intel Xeon), summing to 2.1 min.", "Our DFT code, HSE06 single point with band energies (16 atoms, 20 k-points, bands at 5 k-points): 4.0 min on 32 vCPUs (AMD EPYC).", "Our DFT code, r²SCAN DFPT Γ-point phonons, permittivity and Born charges with their ground state (16 atoms, 60 k-points): 2.4 h on 16 vCPUs (Intel Xeon).", "pydefect, finite-size charge corrections, 6 runs: 2 to 4 s each on 4 vCPUs (AMD EPYC), summing to 16 s.", "Its runs, timed or not, include those on the perfect crystal, and any on an element, but not those behind its hull of competing phases."]}}